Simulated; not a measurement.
{"series": "Cd on Y's site in different crystals", "what_changes": "the host, in order of its band gap", "about": "These values are gathered from the members' own records, and the series may have further members that aren't given here. A pair of members is compared in the methods that have both. The methods disagree on it if two put it in opposite orders, each by more than any stated margin, and it's otherwise too close to tell if one is within that margin. Signs are counted likewise. A percentage is null where the mean size is within the margin. Agreement between methods doesn't show that they're right.", "quantities": [{"quantity": "the acceptor level, at which it turns negative, in eV above the valence-band top", "methods_and_checks": ["Each member is one guest atom in a supercell at one k-point, corrected for the cell's size, and usually by a larger cell in r²SCAN, which in narrow gaps has four. With VASP its structures were searched for in PBEsol and relaxed in r²SCAN, with rVV10 where that is named. The hybrids HSE06 and DD-RSH-CAM, in our DFT code, start mainly from those and from each other's, and r²SCAN's levels are set against HSE06's band edges, so the three aren't independent. Spin–orbit coupling is left out. Where an element has several sites, members may be on different ones. A value that isn't settled is left out, and the members' own records have further doubts. On 104 measured levels r²SCAN was 14% of the gap off on average, which passed our mark. It missed on 3d metals on a site and in Ge. On 105 measured levels HSE06 was 13% of the gap off on average, which passed our mark. It missed on 3d metals on a site, on interstitials and in Ge. On 98 measured levels DD-RSH-CAM was 16% of the gap off on average, which passed our mark. It missed on 3d metals on a site, on interstitials, in Ge, on single acceptors, on interstitial hydrogen and on 3d metals. The tests of the method as it's run here weren't blind: the calculation, and our rules for which values count, were refined after results on those cases had been seen, though nothing was fitted to them. In earlier blind tests against measurement, all three passed our mark on hydrogen and missed it on single donors, and r²SCAN passed it on 3d metals and missed it on single acceptors. A level in the gap is never negative, so the tally of signs says nothing here."], "members": [{"member": "YAl3N4 (Cm)", "r²SCAN": 1.22, "HSE06": 0.98, "DD-RSH-CAM": 1.43}, {"member": "Y3Al5O12 (Ia-3d)", "note": "It rests on a trapped carrier's orbital in r²SCAN.", "r²SCAN": 1.44, "HSE06": 0.89, "DD-RSH-CAM": 2.2}, {"member": "YOF (R-3m)", "note": "It is (+1/−1) in HSE06 and DD-RSH-CAM.", "r²SCAN": 1.24, "HSE06": 1.39, "DD-RSH-CAM": 2.69}], "agreement": {"margin": 0.05, "all methods": {"on_each_member's_sign": {"agree": 3, "disagree": 0}, "on_each_pair's_order": {"agree": 0, "disagree": 2, "too_close_to_tell": 1}}, "HSE06 against r²SCAN": {"on_each_member's_sign": {"agree": 3, "disagree": 0}, "on_each_pair's_order": {"agree": 0, "disagree": 2, "too_close_to_tell": 1}, "mean_difference": -0.213, "mean_absolute_difference_as_percent_of_the_mean_size": 24.1, "mean_absolute_difference_in_changes_between_members_as_percent_of_their_mean_size": 318.2}, "DD-RSH-CAM against r²SCAN": {"on_each_member's_sign": {"agree": 3, "disagree": 0}, "on_each_pair's_order": {"agree": 1, "disagree": 1, "too_close_to_tell": 1}, "mean_difference": 0.807, "mean_absolute_difference_as_percent_of_the_mean_size": 62.1, "mean_absolute_difference_in_changes_between_members_as_percent_of_their_mean_size": 563.6}}}, {"quantity": "formation energy from the elements at 0 K, with the Fermi level in mid-gap, in eV", "methods_and_checks": ["The guest comes from its element at 0 K, and any atom that it replaces returns to its own, so no compound limits their chemical potentials. The Fermi level is in the middle of HSE06's gap, and each method has its own lowest charge there. The elements have r²SCAN's structures and magnetic orders in each method, but for weak moments and moves worth under 0.05 eV, and any change that r²SCAN found in a larger supercell is added in each. Unless it's noted otherwise, the r²SCAN and rev-vdW-DF2 values are VASP's, shifted by our DFT code's difference from it on single points in r²SCAN. The HSE06 value comes from the same code and supercells as its levels, with no dispersion forces. The rev-vdW-DF2 value comes from single points in VASP on r²SCAN's structures and spins, at each charge within 0.5 eV of the lowest in r²SCAN. HSE06's and rev-vdW-DF2's formation energies haven't been checked against measurements."], "members": [{"member": "YAl3N4 (Cm)", "r²SCAN": 3.83, "rev-vdW-DF2": 3.67}, {"member": "Y2O3 (Ia-3)", "note": "HSE06's value rests on elemental Y, and a hybrid is poorly suited to a metal with partly filled d bands.", "r²SCAN": 6.8, "HSE06": 6.93, "rev-vdW-DF2": 6.62}, {"member": "Y3Al5O12 (Ia-3d)", "note": "HSE06's value rests on elemental Y, and a hybrid is poorly suited to a metal with partly filled d bands.", "r²SCAN": 6.96, "HSE06": 7.08, "rev-vdW-DF2": 6.88}, {"member": "YOF (R-3m)", "note": "HSE06's value rests on elemental Y, and a hybrid is poorly suited to a metal with partly filled d bands.", "r²SCAN": 6.9, "HSE06": 7.03, "rev-vdW-DF2": 6.77}], "agreement": {"margin": 0.1, "all methods": {"on_each_member's_sign": {"agree": 4, "disagree": 0}, "on_each_pair's_order": {"agree": 4, "disagree": 0, "too_close_to_tell": 2}}, "rev-vdW-DF2 against r²SCAN": {"on_each_member's_sign": {"agree": 4, "disagree": 0}, "on_each_pair's_order": {"agree": 4, "disagree": 0, "too_close_to_tell": 2}, "mean_difference": -0.138, "mean_absolute_difference_as_percent_of_the_mean_size": 2.2, "mean_absolute_difference_in_changes_between_members_as_percent_of_their_mean_size": 3.5}, "HSE06 against r²SCAN": {"on_each_member's_sign": {"agree": 3, "disagree": 0}, "on_each_pair's_order": {"agree": 1, "disagree": 0, "too_close_to_tell": 2}, "mean_difference": 0.127, "mean_absolute_difference_as_percent_of_the_mean_size": 1.8, "mean_absolute_difference_in_changes_between_members_as_percent_of_their_mean_size": 6.2}}}, {"quantity": "the donor level, at which it stops being positive, in eV below the conduction-band bottom", "methods_and_checks": ["Each member is one guest atom in a supercell at one k-point, corrected for the cell's size, and usually by a larger cell in r²SCAN, which in narrow gaps has four. With VASP its structures were searched for in PBEsol and relaxed in r²SCAN, with rVV10 where that is named. The hybrids HSE06 and DD-RSH-CAM, in our DFT code, start mainly from those and from each other's, and r²SCAN's levels are set against HSE06's band edges, so the three aren't independent. Spin–orbit coupling is left out. Where an element has several sites, members may be on different ones. A value that isn't settled is left out, and the members' own records have further doubts. On 104 measured levels r²SCAN was 14% of the gap off on average, which passed our mark. It missed on 3d metals on a site and in Ge. On 105 measured levels HSE06 was 13% of the gap off on average, which passed our mark. It missed on 3d metals on a site, on interstitials and in Ge. On 98 measured levels DD-RSH-CAM was 16% of the gap off on average, which passed our mark. It missed on 3d metals on a site, on interstitials, in Ge, on single acceptors, on interstitial hydrogen and on 3d metals. The tests of the method as it's run here weren't blind: the calculation, and our rules for which values count, were refined after results on those cases had been seen, though nothing was fitted to them. In earlier blind tests against measurement, all three passed our mark on hydrogen and missed it on single donors, and r²SCAN passed it on 3d metals and missed it on single acceptors. A level in the gap is never negative, so the tally of signs says nothing here."], "members": [{"member": "Y3Al5O12 (Ia-3d)", "note": "It isn't settled in r²SCAN.", "HSE06": 5.67, "DD-RSH-CAM": 6.17}, {"member": "YOF (R-3m)", "note": "It is (+1/−1) in HSE06 and DD-RSH-CAM.", "r²SCAN": 5.53, "HSE06": 5.25, "DD-RSH-CAM": 5.84}], "agreement": {"margin": 0.05, "all methods": {"on_each_member's_sign": {"agree": 2, "disagree": 0}, "on_each_pair's_order": {"agree": 1, "disagree": 0}}, "DD-RSH-CAM against HSE06": {"on_each_member's_sign": {"agree": 2, "disagree": 0}, "on_each_pair's_order": {"agree": 1, "disagree": 0}, "mean_difference": 0.545, "mean_absolute_difference_as_percent_of_the_mean_size": 10.0, "mean_absolute_difference_in_changes_between_members_as_percent_of_their_mean_size": 21.4}}}]}